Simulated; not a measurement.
{"formula": "C4H3NO3", "space_group": "P2_1/c", "property": "relaxed structure and formation energy", "method": {"name": "r²SCAN+rVV10", "program": "dft", "known_error": "On molecular and organic crystals with hydrogen in our tests, none with a Hubbard U, it put 14 formation energies 0.1 eV per atom below their measured enthalpies, and made volumes 5% too small, on average. Its competing phases and elements may have used any of our builds. Put on one zero, their energies agreed within 0.13 meV per atom in nine of ten, but about one magnetic run in fifty ended in another state."}, "notes": ["The hull is built from a list of measured and predicted phases of these elements, in the same method. Most of those were relaxed by a learned potential and then loosely by DFT, which in a few left the potential's cell as it was.", "The formation energy leaves out zero-point energy, which matters with so much hydrogen, and in our tests those of compounds rich in N–H bonds lay 0.06 to 0.19 eV per atom below their measured enthalpies.", "The cohesive energy is relative to free atoms, and not to free molecules.", "An organic compound can lie far above the hull and still keep, since its bonds change only over high barriers.", "The groups are judged by their atoms' distances, and leave out bonds to metals.", "A label such as C1 counts that element's sites, in the structure's order.", "The formation energy is relative to graphite, H₂ molecules, O₂ molecules and N₂ molecules.", "Our list of phases has no other structure of this formula, so none was compared.", "In a crystal of molecules, the gap in r²SCAN+rVV10 was typically 35 to 45% narrower than by G₀W₀ in our tests."], "structure": {"cell": {"a": 7.416, "b": 5.567, "c": 10.374, "beta": 103.52}, "sites": [["C", "4e", 0.1538, 0.2107, 0.1417], ["C", "4e", 0.2458, 0.0159, 0.4921], ["C", "4e", 0.3348, 0.6288, 0.091], ["C", "4e", 0.3437, 0.5619, 0.2248], ["H", "4e", 0.0894, 0.1708, 0.9416], ["H", "4e", 0.2372, 0.5223, 0.8886], ["H", "4e", 0.4043, 0.7099, 0.5707], ["O", "4e", 0.0725, 0.0338, 0.168], ["O", "4e", 0.2436, 0.1477, 0.7415], ["O", "4e", 0.4234, 0.6586, 0.3264], ["N", "4e", 0.1596, 0.2211, 0.5169]], "relaxed_in": "r²SCAN+rVV10", "before_relaxation": {"source": "a measured one from the Crystallography Open Database", "space_group": "P2_1/c", "cell": {"a": 7.741, "b": 5.54, "c": 10.493, "beta": 103.64}, "sites": [["C", "4e", 0.1525, 0.2136, 0.1398], ["C", "4e", 0.2458, 0.0157, 0.4918], ["C", "4e", 0.3347, 0.6255, 0.0886], ["C", "4e", 0.3429, 0.5601, 0.2219], ["H", "4e", 0.1, 0.186, 0.9548], ["H", "4e", 0.2431, 0.5262, 0.9035], ["H", "4e", 0.3918, 0.7321, 0.5692], ["O", "4e", 0.0736, 0.0399, 0.1674], ["O", "4e", 0.2427, 0.1443, 0.7391], ["O", "4e", 0.4228, 0.6561, 0.321], ["N", "4e", 0.1585, 0.2194, 0.5165]]}}, "values": {"formation_energy_eV_per_atom": -0.571, "energy_above_hull_meV_per_atom": 186, "cohesive_energy_eV_per_atom": 5.22, "band_gap_eV": 3.35, "gap_is_direct": false, "least_direct_gap_eV": 3.54, "density_g_per_cm3": 1.8, "volume_Å3_per_atom": 9.46, "magnetic_order": "none", "covalent_groups_of_non_metals_per_formula_unit": {"C4H3NO3": 1}, "dimensions_of_bonding": 0, "is_polar": false, "nearest_neighbours_Å": {"H–N": 1.03, "C–H": 1.08, "C–O": 1.21}, "neighbours": {"C1": "2 O at 1.22 and 1.35 Å and 1 N at 1.36 Å", "C2": "1 H at 1.08 Å, 1 C at 1.35 Å and 1 N at 1.36 Å (C–C–N 122°)", "C3": "1 H at 1.08 Å and 2 C at 1.35 and 1.42 Å (C–C–C 119°)", "C4": "2 O at 1.21 and 1.42 Å and 1 C at 1.42 Å", "H1": "1 N at 1.03 Å, facing 1 O at 1.84 Å (N–H···O 167°)", "H2 and H3": "1 C at 1.08 Å", "O1 and O3": "1 C at 1.21 to 1.22 Å", "O2": "2 C at 1.35 and 1.42 Å (125° apart)", "N": "1 H at 1.03 Å and 2 C at 1.36 Å (C–N–C 122°)"}, "lowest_mixture_of_other_formulas": [{"formula": "NH4HCO3", "space_group": "Pccn", "share_of_atoms": 0.455, "formation_energy_eV_per_atom": -0.965, "structure_is_from": "the Materials Project"}, {"formula": "C", "share_of_atoms": 0.227}, {"formula": "C3H3O3N3", "space_group": "C2/c", "share_of_atoms": 0.182, "formation_energy_eV_per_atom": -0.711, "structure_is_from": "the Materials Project"}, {"formula": "CO2", "space_group": "Pa-3", "share_of_atoms": 0.136, "formation_energy_eV_per_atom": -1.384, "structure_is_from": "the Materials Project"}], "energy_above_that_mixture_meV_per_atom": 186}, "measured": ["Measured at 150 K: a = 7.741 Å, b = 5.540 Å, c = 10.493 Å and β = 103.64° (Copley et al., CrystEngComm, 2005; COD 7216063). The relaxed volume is 4.8% smaller. In the measured cell, the relaxed fractional coordinates put every atom but H within 0.06 Å of its measured place, and every H within 0.17 Å. A measured place of H is often rough, above all where it was found with X-rays, which hardly see H and put it too near the atom that it is bonded to.", "Measured: volume 9.94 Å³/atom (150 K, diffraction)."], "notes_on_the_results": {"notes": ["DFT reaches this structure both by itself and after a learned potential has taken the relaxation's first steps. No distortion of lower symmetry was looked for, except any that an order of spins or orbitals brings, so the crystal may be unstable against one.", "The strongest bonds, judged by their lengths, form separate C₄H₃O₃N groups, and the shortest contact between those is H–O at 1.84 Å. Between atoms other than H it is O–N at 2.85 Å.", "The relaxed crystal is itself among the listed phases, and the Materials Project or the COD lists a sample in its space group.", "No moments survive from a start with parallel spins.", "The band gap is indirect, from the zone-boundary point k = (0.5, 0, 0) to Γ. The least direct gap lies at a point near k = (0.25, 0, −0.08). Here k is in the reciprocal axes of the conventional cell."]}, "run_times": {"relaxation_and_ground_state": ["The learned potential PET-MAD, first guess at the structure, which DFT may not use (44 atoms): 29 s on 4 vCPUs (AMD EPYC).", "r²SCAN+rVV10 single point, 2 runs (44 atoms, 24 k-points, spin-polarised): 10 s each on 16 vCPUs (Intel Xeon).", "r²SCAN+rVV10 relaxation, 4 runs (44 atoms): from 12 s (18 k-points, 9 steps) to 38 s (24 k-points, 14 steps) on 16 vCPUs (Intel Xeon), summing to 88 s.", "r²SCAN+rVV10 single point with band energies, 3 runs (44 atoms, 24 k-points): from 6 s (bands at 10 k-points) to 16 s (bands at 75 k-points) on 16 vCPUs (Intel Xeon), summing to 33 s.", "Together these used 40 vCPU-minutes."]}}